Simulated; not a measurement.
{"material": "amorphous Al₀.₉Ti₀.₁O₁.₅₅ on monolayer WS₂", "family": "amorphous insulators on monolayer channels", "design": {"channel": "WS2", "host": "Al", "guest": "Ti", "share": 0.1, "nitrogen": 0}, "what": "one periodic stack of amorphous Al₀.₉Ti₀.₁O₁.₅₅ and monolayer WS₂, with two interfaces", "formula": "Al46Ti5W12H8O83S24", "method": "A stack is periodic, with one perfect trigonal prismatic sheet of 12 formula units between the two faces of a film of the insulator. The film was melted and quenched alone by the learned potential PET-MAD, with every mass set to 25 u, and four hydrogens on each face, which extra anions balance (two H₂O in an oxide). Restraints kept it within 21 Å, the anions apart, and each hydrogen on an anion near its face. That potential, with D3's dispersion, laid the sheet on the film and set the stack's height. Then r²SCAN+rVV10 relaxed its atoms for up to about eight steps at Γ, and r²SCAN at one other k-point lined up the sheet and the film's middle by the potentials at their atoms. The insulator's edges are medians over 6 cells of the glass alone, which PET-MAD quenched and r²SCAN relaxed. They are from PBE0 with 1/ε∞ of exact exchange, in one snapshot of PET-MAD's zero-point and 300 K vibrations. The sheet is cut from the 2H crystal, as r²SCAN+rVV10 relaxes that. Its edges are the free sheet's in HSE06, each moved as spin–orbit coupling moves r²SCAN's. The code is our DFT code, but for the crystal, the spin–orbit shifts and the glass's ε∞, which are VASP's.", "check_against_measurements": {"summary": "This method failed its check, against 20 barriers for holes by photoemission on MoS₂ and WS₂ of one or more layers. A change of insulator was 1.31 eV off (root mean square), where 0.5 was allowed and predicting no change gives 1.28. The values were 1.0 eV off, and the worst, one each of TiO₂ and ZnO, 2.5 eV. Three changes of channel on silica were 0.95 eV off, against 0.57. Six conduction edges by internal photoemission were from 0.4 eV too low to 1.4 eV too high. These figures are from before hydrogen was tethered to the anions in the melt. The channel's gap, which the barrier for electrons subtracts, is unchecked, as are the density, the permittivity and the bonds.", "properties": {}}, "caveats": ["The barriers rest on the dipoles of the film's faces, which the potential and the assumed amount of hydrogen set, and the standard errors leave that out. The potential feels no long-range field, and nothing keeps a film unpolarised. So a stack's barriers are for the film's middle, between faces whose own can differ by 2 eV. An insulator that is grown on a sheet may meet it quite differently, and its screening of the sheet's gap isn't included.", "A stack has a gap if r²SCAN gives it over 0.3 eV at its one k-point. The others are averaged in, and the mean is unsound if they are the majority.", "By our own rule, a cell is partly crystallised if its cations' strongest Bragg peak is over half a perfect crystal's. Glassy ones have 0.15 to 0.4 of it, and some lie between.", "The hybrid's gaps of these glasses can miss those of real films by about 2 eV either way. Silica's is 9.9 eV against a measured 8.9 (Afanas'ev and Stesmans, 2000).", "The quick quench leaves defects in some films, such as molecules of water, or silicon with under four anions."], "against_photoemission": "This very pair wasn't compared. In the check's Al₂O₃ on monolayer WS₂, the barrier for holes is 0.32 eV above one group's measured value. This design may miss by another amount.", "this_stack": {"electron_barrier_ev": 1.515, "hole_barrier_ev": 3.366, "r2scan_gap_at_one_k_point_ev": 1.445}, "mean_of_all_stacks": {"electron_barrier_ev": 1.7, "hole_barrier_ev": 3.183, "percent_with_a_gap": 100.0}, "partly_crystallised": false, "strongest_bragg_peak_of_the_cations": 0.216, "closest_pair_across_without_hydrogen": {"atoms": "S–O", "angstrom": 2.96}, "hydrogens_on_no_anion": 0, "oxygens_with_two_or_more_hydrogens": 0, "quench_ps": 14.1, "structure_from_learned_potential": {"lattice_angstrom": [[10.97, 0.0, 0.0], [-5.485, 9.5, 0.0], [0.0, 0.0, 24.971]], "sites_fractional": [["W", 0.1862, 0.6792, 0.0655], ["S", 0.8532, 0.3463, 0.0043], ["S", 0.8536, 0.348, 0.1295], ["W", 0.3533, 0.0143, 0.0663], ["S", 0.019, 0.6806, 0.0037], ["S", 0.0219, 0.6805, 0.1282], ["W", 0.1867, 0.1806, 0.067], ["S", 0.8534, 0.8478, 0.0065], ["S", 0.8535, 0.846, 0.1304], ["W", 0.3532, 0.5133, 0.0668], ["S", 0.0189, 0.179, 0.0047], ["S", 0.0208, 0.1813, 0.1301], ["W", 0.5208, 0.8469, 0.0666], ["S", 0.1864, 0.5122, 0.0038], ["S", 0.1866, 0.5148, 0.129], ["W", 0.5194, 0.3463, 0.0666], ["S", 0.1854, 0.0132, 0.0043], ["S", 0.187, 0.0138, 0.1294], ["W", 0.6862, 0.6799, 0.0675], ["S", 0.3529, 0.3467, 0.004], ["S", 0.3536, 0.3473, 0.1294], ["W", 0.8536, 0.0141, 0.0682], ["S", 0.5211, 0.6806, 0.0045], ["S", 0.5194, 0.6803, 0.1296], ["W", 0.6867, 0.18, 0.0672], ["S", 0.3546, 0.8471, 0.0036], ["S", 0.3517, 0.846, 0.1276], ["W", 0.8533, 0.5133, 0.0665], ["S", 0.5209, 0.1802, 0.004], ["S", 0.5194, 0.1802, 0.1293], ["W", 0.0204, 0.847, 0.0673], ["S", 0.6868, 0.5146, 0.0043], ["S", 0.6861, 0.5128, 0.1291], ["W", 0.0199, 0.3466, 0.0669], ["S", 0.6886, 0.014, 0.0052], ["S", 0.6855, 0.0131, 0.1301], ["Al", 0.4038, 0.2328, 0.481], ["O", 0.5806, 0.763, 0.627], ["Ti", 0.5937, 0.1346, 0.4408], ["Al", 0.0246, 0.6579, 0.4769], ["O", 0.5601, 0.2977, 0.4438], ["Al", 0.747, 0.21, 0.3184], ["O", 0.7992, 0.3327, 0.5972], ["Al", 0.8773, 0.9278, 0.5479], ["O", 0.3099, 0.0029, 0.5923], ["Al", 0.8753, 0.3194, 0.6554], ["Al", 0.4678, 0.8371, 0.8486], ["O", 0.0647, 0.6287, 0.3229], ["O", 0.6105, 0.029, 0.5875], ["O", 0.1865, 0.5348, 0.7543], ["O", 0.409, 0.9674, 0.8481], ["Al", 0.599, 0.3659, 0.3761], ["O", 0.8794, 0.6147, 0.2332], ["O", 0.0119, 0.4921, 0.6722], ["Al", 0.8284, 0.3684, 0.527], ["Al", 0.8119, 0.9833, 0.4468], ["O", 0.2821, 0.9119, 0.3104], ["O", 0.2279, 0.5071, 0.295], ["O", 0.7653, 0.776, 0.6906], ["Al", 0.1024, 0.7964, 0.3409], ["O", 0.5289, 0.8562, 0.781], ["O", 0.7076, 0.1956, 0.4995], ["O", 0.6769, 0.2486, 0.3764], ["O", 0.3535, 0.0402, 0.6971], ["Al", 0.3692, 0.0017, 0.7776], ["Al", 0.9723, 0.6316, 0.6681], ["O", 0.6532, 0.9962, 0.4213], ["O", 0.839, 0.123, 0.3249], ["O", 0.4191, 0.2359, 0.3502], ["Al", 0.6409, 0.806, 0.7409], ["Ti", 0.033, 0.0973, 0.6444], ["O", 0.3843, 0.2978, 0.545], ["Al", 0.3599, 0.185, 0.6019], ["O", 0.4374, 0.0841, 0.5001], ["O", 0.2498, 0.8197, 0.7686], ["O", 0.6826, 0.9742, 0.7024], ["O", 0.9406, 0.2716, 0.5312], ["O", 0.0076, 0.0874, 0.8423], ["Al", 0.2953, 0.8788, 0.6549], ["Al", 0.1327, 0.4295, 0.696], ["O", 0.0387, 0.0141, 0.7071], ["O", 0.5305, 0.2557, 0.6302], ["O", 0.3536, 0.7643, 0.6874], ["O", 0.4767, 0.7857, 0.3327], ["Al", 0.5319, 0.2125, 0.7005], ["Al", 0.4402, 0.9635, 0.5526], ["O", 0.7227, 0.2472, 0.6952], ["O", 0.7403, 0.827, 0.4021], ["Al", 0.1477, 0.5411, 0.8257], ["O", 0.2017, 0.3008, 0.7424], ["O", 0.8471, 0.0323, 0.6056], ["Al", 0.7733, 0.1151, 0.5461], ["O", 0.4073, 0.7719, 0.2401], ["O", 0.8677, 0.1901, 0.7752], ["O", 0.2635, 0.0882, 0.7851], ["O", 0.8069, 0.8185, 0.895], ["O", 0.9643, 0.7045, 0.7295], ["O", 0.1315, 0.1775, 0.3504], ["O", 0.4571, 0.674, 0.4333], ["Al", 0.7831, 0.6278, 0.5179], ["O", 0.2978, 0.492, 0.6622], ["O", 0.9475, 0.1562, 0.4333], ["O", 0.2433, 0.1292, 0.4457], ["O", 0.8002, 0.5669, 0.643], ["O", 0.9073, 0.7199, 0.337], ["O", 0.1326, 0.875, 0.4032], ["O", 0.5225, 0.5822, 0.2719], ["O", 0.4374, 0.314, 0.7195], ["O", 0.4182, 0.9994, 0.4039], ["Al", 0.4327, 0.8915, 0.292], ["Al", 0.9013, 0.9057, 0.8392], ["O", 0.1675, 0.8914, 0.5023], ["O", 0.5799, 0.8759, 0.9007], ["O", 0.0179, 0.8638, 0.8052], ["O", 0.3791, 0.5935, 0.553], ["Al", 0.679, 0.414, 0.6055], ["O", 0.3485, 0.8059, 0.5961], ["Al", 0.2505, 0.1616, 0.7206], ["Al", 0.3, 0.8896, 0.4566], ["Al", 0.1068, 0.8555, 0.5719], ["O", 0.9755, 0.682, 0.5435], ["Al", 0.4671, 0.4913, 0.5518], ["O", 0.7851, 0.75, 0.5678], ["O", 0.5642, 0.5087, 0.6104], ["Al", 0.7024, 0.117, 0.7445], ["O", 0.0432, 0.3763, 0.3818], ["Al", 0.0691, 0.7378, 0.7891], ["O", 0.1934, 0.6967, 0.4529], ["O", 0.3749, 0.3776, 0.4332], ["Al", 0.2789, 0.2401, 0.3877], ["O", 0.6319, 0.5463, 0.3904], ["Al", 0.0697, 0.4721, 0.3223], ["Ti", 0.3894, 0.6736, 0.6234], ["O", 0.9435, 0.4685, 0.4744], ["Ti", 0.0285, 0.3535, 0.4615], ["Al", 0.3979, 0.6304, 0.2857], ["Al", 0.7084, 0.6743, 0.6316], ["Al", 0.3484, 0.7112, 0.7571], ["Al", 0.4137, 0.0757, 0.3418], ["O", 0.884, 0.3851, 0.2968], ["O", 0.9432, 0.938, 0.4796], ["Al", 0.3848, 0.4486, 0.7186], ["O", 0.111, 0.7855, 0.638], ["Al", 0.9884, 0.1954, 0.3639], ["O", 0.7908, 0.8556, 0.7824], ["O", 0.5509, 0.0749, 0.2992], ["Al", 0.5723, 0.8246, 0.3939], ["Al", 0.7999, 0.7022, 0.3923], ["Al", 0.512, 0.5468, 0.4372], ["O", 0.8712, 0.6691, 0.4519], ["O", 0.0026, 0.2588, 0.664], ["O", 0.2314, 0.1901, 0.6454], ["O", 0.0334, 0.6032, 0.8313], ["O", 0.5488, 0.1283, 0.7632], ["O", 0.0392, 0.9784, 0.5857], ["O", 0.0955, 0.3721, 0.8476], ["O", 0.2011, 0.4666, 0.4785], ["Ti", 0.0374, 0.2315, 0.8023], ["Al", 0.8759, 0.5523, 0.2971], ["Al", 0.1005, 0.9636, 0.4548], ["Al", 0.9118, 0.8367, 0.7372], ["O", 0.4856, 0.6263, 0.7388], ["O", 0.4131, 0.8467, 0.4975], ["O", 0.5928, 0.5731, 0.4999], ["O", 0.3251, 0.6716, 0.8341], ["Al", 0.672, 0.9482, 0.6337], ["O", 0.6839, 0.4425, 0.311], ["O", 0.7548, 0.9652, 0.514], ["O", 0.7222, 0.4503, 0.5365], ["Al", 0.3259, 0.6548, 0.4845], ["H", 0.3664, 0.7655, 0.205], ["H", 0.6045, 0.6466, 0.2518], ["H", 0.8627, 0.5478, 0.2054], ["H", 0.632, 0.4844, 0.2951], ["H", 0.7965, 0.7298, 0.9054], ["H", 0.6502, 0.8472, 0.9023], ["H", 0.4665, 0.0489, 0.8698], ["H", 0.1712, 0.0212, 0.8012]]}, "structure_after_r2scan": {"lattice_angstrom": [[10.97, 0.0, 0.0], [-5.485, 9.5, 0.0], [0.0, 0.0, 24.971]], "sites_fractional": [["W", 0.2487, 0.7673, 0.0658], ["S", 0.9152, 0.4329, 0.0033], ["S", 0.9151, 0.4326, 0.1288], ["W", 0.4153, 0.1002, 0.0663], ["S", 0.0818, 0.7673, 0.0033], ["S", 0.0826, 0.7666, 0.1291], ["W", 0.2485, 0.2667, 0.0666], ["S", 0.9163, 0.9346, 0.0045], ["S", 0.9159, 0.9335, 0.13], ["W", 0.4159, 0.5998, 0.0666], ["S", 0.0815, 0.2659, 0.0036], ["S", 0.0824, 0.2672, 0.1296], ["W", 0.5822, 0.9332, 0.0665], ["S", 0.2491, 0.5998, 0.0034], ["S", 0.2481, 0.6001, 0.1285], ["W", 0.5817, 0.4331, 0.0662], ["S", 0.2482, 0.0999, 0.0036], ["S", 0.2492, 0.1004, 0.1295], ["W", 0.7494, 0.7671, 0.0669], ["S", 0.4149, 0.4332, 0.0035], ["S", 0.4156, 0.433, 0.1294], ["W", 0.9156, 0.1003, 0.0671], ["S", 0.5827, 0.7661, 0.0045], ["S", 0.5823, 0.7666, 0.1297], ["W", 0.7483, 0.2661, 0.0663], ["S", 0.4162, 0.9339, 0.0033], ["S", 0.415, 0.9338, 0.129], ["W", 0.9156, 0.6001, 0.0662], ["S", 0.582, 0.2664, 0.0033], ["S", 0.582, 0.2668, 0.1291], ["W", 0.0823, 0.9335, 0.0668], ["S", 0.7488, 0.6005, 0.0037], ["S", 0.748, 0.5993, 0.129], ["W", 0.0816, 0.4326, 0.0662], ["S", 0.749, 0.0992, 0.0036], ["S", 0.7482, 0.0999, 0.1296], ["Al", 0.3892, 0.2135, 0.481], ["O", 0.5638, 0.7409, 0.6274], ["Ti", 0.5756, 0.1138, 0.4418], ["Al", 0.0014, 0.6264, 0.4744], ["O", 0.5451, 0.2775, 0.443], ["Al", 0.7306, 0.1851, 0.3188], ["O", 0.7842, 0.3117, 0.5973], ["Al", 0.8598, 0.903, 0.5482], ["O", 0.2951, 0.9821, 0.5928], ["Al", 0.8592, 0.297, 0.6556], ["Al", 0.4526, 0.8194, 0.8479], ["O", 0.0493, 0.603, 0.3291], ["O", 0.5948, 0.007, 0.587], ["O", 0.1712, 0.5132, 0.7543], ["O", 0.3894, 0.9463, 0.8475], ["Al", 0.5824, 0.344, 0.3748], ["O", 0.896, 0.6033, 0.235], ["O", 0.9955, 0.4691, 0.6727], ["Al", 0.8107, 0.3448, 0.5273], ["Al", 0.7932, 0.9573, 0.4471], ["O", 0.2642, 0.8888, 0.3111], ["O", 0.2126, 0.4819, 0.2973], ["O", 0.7486, 0.7537, 0.6911], ["Al", 0.0858, 0.773, 0.3419], ["O", 0.5116, 0.8365, 0.78], ["O", 0.696, 0.1735, 0.4988], ["O", 0.6576, 0.2245, 0.3757], ["O", 0.3369, 0.0187, 0.6971], ["Al", 0.3519, 0.9801, 0.777], ["Al", 0.9566, 0.6093, 0.6683], ["O", 0.6358, 0.9728, 0.4221], ["O", 0.8213, 0.0973, 0.3262], ["O", 0.4028, 0.2135, 0.3497], ["Al", 0.6248, 0.7856, 0.7411], ["Ti", 0.0167, 0.0742, 0.644], ["O", 0.3674, 0.2774, 0.545], ["Al", 0.3448, 0.1637, 0.6015], ["O", 0.431, 0.0731, 0.5021], ["O", 0.2329, 0.7983, 0.7678], ["O", 0.6667, 0.9537, 0.7024], ["O", 0.9261, 0.2461, 0.5323], ["O", 0.9955, 0.0674, 0.8407], ["Al", 0.2795, 0.8579, 0.6545], ["Al", 0.1165, 0.4055, 0.6963], ["O", 0.0231, 0.9922, 0.7068], ["O", 0.5146, 0.2348, 0.6303], ["O", 0.3366, 0.7421, 0.6869], ["O", 0.4598, 0.7649, 0.3325], ["Al", 0.5159, 0.1915, 0.7007], ["Al", 0.4236, 0.9436, 0.5519], ["O", 0.7056, 0.2248, 0.6949], ["O", 0.7221, 0.8027, 0.4021], ["Al", 0.1335, 0.5207, 0.8259], ["O", 0.1852, 0.2806, 0.7416], ["O", 0.8303, 0.0076, 0.6057], ["Al", 0.7571, 0.0907, 0.546], ["O", 0.3805, 0.7414, 0.2405], ["O", 0.8527, 0.1706, 0.7746], ["O", 0.2481, 0.0683, 0.7846], ["O", 0.7934, 0.8033, 0.8969], ["O", 0.949, 0.6839, 0.7292], ["O", 0.1136, 0.1509, 0.3507], ["O", 0.4393, 0.6519, 0.4331], ["Al", 0.7657, 0.6048, 0.5171], ["O", 0.2821, 0.4705, 0.6622], ["O", 0.9313, 0.1285, 0.4342], ["O", 0.2285, 0.1072, 0.4456], ["O", 0.7845, 0.545, 0.6432], ["O", 0.8925, 0.6984, 0.3369], ["O", 0.1159, 0.8485, 0.4053], ["O", 0.5096, 0.5644, 0.2727], ["O", 0.421, 0.2933, 0.7192], ["O", 0.4, 0.9784, 0.4048], ["Al", 0.4128, 0.8674, 0.2906], ["Al", 0.8849, 0.8854, 0.84], ["O", 0.1602, 0.8786, 0.5034], ["O", 0.5759, 0.8742, 0.8966], ["O", 0.9987, 0.8402, 0.8056], ["O", 0.3645, 0.5744, 0.5526], ["Al", 0.6633, 0.3924, 0.6058], ["O", 0.334, 0.7859, 0.5957], ["Al", 0.2345, 0.1407, 0.7203], ["Al", 0.2763, 0.8611, 0.4546], ["Al", 0.0916, 0.8325, 0.5709], ["O", 0.9609, 0.6615, 0.5406], ["Al", 0.451, 0.4709, 0.5518], ["O", 0.7679, 0.7252, 0.568], ["O", 0.5482, 0.4874, 0.6102], ["Al", 0.6855, 0.0961, 0.7449], ["O", 0.0265, 0.3491, 0.3835], ["Al", 0.0528, 0.7169, 0.7892], ["O", 0.1731, 0.6699, 0.4534], ["O", 0.358, 0.3554, 0.4326], ["Al", 0.2624, 0.217, 0.3875], ["O", 0.6123, 0.523, 0.3888], ["Al", 0.0548, 0.4475, 0.3248], ["Ti", 0.3727, 0.6525, 0.6236], ["O", 0.9245, 0.4395, 0.4739], ["Ti", 0.0125, 0.3263, 0.4632], ["Al", 0.3816, 0.6075, 0.2872], ["Al", 0.6921, 0.652, 0.6321], ["Al", 0.3329, 0.6891, 0.7569], ["Al", 0.3991, 0.0534, 0.3418], ["O", 0.8705, 0.3612, 0.2985], ["O", 0.9256, 0.9105, 0.4801], ["Al", 0.3696, 0.4282, 0.7184], ["O", 0.0949, 0.7609, 0.6368], ["Al", 0.9708, 0.1689, 0.3649], ["O", 0.7737, 0.8348, 0.783], ["O", 0.5339, 0.05, 0.2987], ["Al", 0.5547, 0.8032, 0.3939], ["Al", 0.7811, 0.6777, 0.3911], ["Al", 0.4943, 0.5247, 0.4364], ["O", 0.8492, 0.6393, 0.4502], ["O", 0.986, 0.2356, 0.6637], ["O", 0.2147, 0.1667, 0.6451], ["O", 0.0182, 0.5817, 0.8309], ["O", 0.5318, 0.1069, 0.7631], ["O", 0.022, 0.9541, 0.586], ["O", 0.082, 0.3517, 0.8478], ["O", 0.1847, 0.4436, 0.4798], ["Ti", 0.0226, 0.2124, 0.802], ["Al", 0.8654, 0.5296, 0.298], ["Al", 0.0857, 0.9421, 0.456], ["Al", 0.8949, 0.8147, 0.7381], ["O", 0.4686, 0.606, 0.7391], ["O", 0.3932, 0.8262, 0.4966], ["O", 0.5754, 0.5502, 0.4991], ["O", 0.3109, 0.6522, 0.8341], ["Al", 0.6551, 0.9263, 0.6339], ["O", 0.6722, 0.4228, 0.3098], ["O", 0.7375, 0.9402, 0.5143], ["O", 0.7056, 0.428, 0.5366], ["Al", 0.3093, 0.633, 0.485], ["H", 0.321, 0.7138, 0.209], ["H", 0.5882, 0.6297, 0.2513], ["H", 0.9082, 0.5507, 0.2069], ["H", 0.6213, 0.4665, 0.2943], ["H", 0.7766, 0.7127, 0.9082], ["H", 0.6422, 0.8407, 0.9005], ["H", 0.446, 0.0274, 0.8696], ["H", 0.1586, 0.0083, 0.8033]]}, "definitions": "The barrier for holes is the channel's valence edge less the insulator's, and that for electrons is the insulator's conduction edge less the channel's. By our own rule, the glass's valence edge passes over one filled level for every 20 anions, which in oxides usually puts it 0.2 to 0.7 eV under the highest, and with nitrogen can put it further. Its conduction edge passes over up to as many empty levels that are spread over fewer than ten atoms.", "run_times": ["r²SCAN and HSE06 on the channel in our DFT code, 2 runs (3 to 12 atoms): 22 to 28 s each on 16 vCPUs (AMD EPYC, Intel Xeon).", "melt, quench and vibrations of the glass with PET-MAD, 6 runs (125 atoms): 1,057 to 2,979 s each on 4 vCPUs (AMD EPYC, Intel Xeon).", "r²SCAN relaxation of the glass in our DFT code, 6 runs (125 atoms): 115 to 722 s each on 16 vCPUs (AMD EPYC, Intel Xeon).", "levels of the glass in our DFT code, once with HSE06 and twice with dielectric-dependent PBE0, 6 runs (125 atoms): 191 to 329 s each on 16 vCPUs (AMD EPYC).", "melt and quench of the film with PET-MAD, 16 runs (142 atoms): 2,288 to 2,883 s each on 4 vCPUs (AMD EPYC).", "relaxation of the sheet on the film with PET-MAD and D3, 16 runs (178 atoms): 428 to 734 s each on 4 vCPUs (AMD EPYC).", "r²SCAN+rVV10 relaxation of the stack in our DFT code, 16 runs (178 atoms): 55 to 167 s each on 16 vCPUs (AMD EPYC, Intel Xeon)."]}